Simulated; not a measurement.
{"formula": "WCo3", "space_group": "Pmmn", "property": "magnetocrystalline anisotropy and orbital moments", "method": {"name": "r²SCAN with spin–orbit coupling, in the projected form, by second variation, summed by tetrahedra, without the spins' canting", "program": "dft", "known_error": "On 20 ferromagnetic metals in our tests, given their measured structures and orders, it had the measured easy direction for 16 and the anisotropy constant within a factor of two for 10, but another order can reverse its sign. r²SCAN has no unique form for spins that can tilt. On 60 random magnets with small cells, in the DFT code but with smearing, older PAW data and coarser k-meshes, the spin–orbit part in its multicollinear form, which we trust less, differed from the projected form's by a median of 21%, and had the other sign for 6."}, "notes": ["With so heavy an element, second variation can be a third off a self-consistent result.", "The anisotropy is for 0 K, and includes the dipolar energy. We haven't tested the orbital moments against measurements.", "The remaining notes are on the crystal's structure and ground state.", "r²SCAN puts the magnetic metals Cr, Fe and Co too low in energy beside many of their compounds, so one that has been made can seem unstable, most of all where that element is among its competing phases.", "r²SCAN can give a metal moments that are too large, or that the real one lacks, and can choose the wrong order."], "structure": {"origin_choice": 2, "cell": {"a": 4.128, "b": 5.124, "c": 4.39}, "sites": [["W", "2a", 0.25, 0.25, 0.1619], ["Co", "2b", 0.25, 0.75, 0.1828], ["Co", "4e", 0.25, -0.0024, 0.6645]], "relaxed_in": "r²SCAN", "starting_structure": "a calculated one from the Alexandria database"}, "values": {"anisotropy_constant_MJ_per_m3": 2.14, "anisotropy_energy_meV_per_magnetic_atom": 0.21, "easy_axis": "c", "hard_axis": "a", "direction_is_clear_of_the_k_point_error": true, "orbital_moments_μB": {"spins along c": {"W": 0.015, "Co1": 0.082, "Co2": 0.058}, "spins along b": {"W": 0.0, "Co1": 0.073, "Co2": 0.063}}}, "ground_state": {"method": "r²SCAN", "program": "dft", "energy_above_hull_meV_per_atom": 105, "magnetic_order": "antiferromagnetic"}, "notes_on_the_results": {"notes": ["In the calculated order, spins are parallel out to 2.59 Å, and opposed in all of the Co1–Co2 pairs at 2.61 Å and in 1/3 of the Co2–Co2 pairs at 3.59 Å. An element's sites are numbered as they come in the structure. The real crystal's pattern can be another.", "Spin–orbit coupling is added to the collinear state by second variation. In r²SCAN the spin moments within atomic spheres are W ±0.11, Co1 ±1.52, Co2 ±1.14 μB.", "The easiest direction is c. Spins along b cost 0.207 meV per magnetic atom more, and along a, the hardest, 0.325. The barrier between the first two is K = 2.14 MJ/m³, to within about 0.20 from the k-points and how they are summed.", "In meV per magnetic atom, the energy along b less that along c is made of +0.189 from spin–orbit coupling in second variation with smearing, +0.039 from removing the smearing and −0.022 from the dipolar fields between the atoms (without a sample's shape). Half the change in each element's spin–orbit energy is W +0.273, Co −0.074. That splits what two elements cause together equally between them, and would add up to the first part if second order were exact.", "Orbital moments are means over a site's atoms, projected on orthogonalised (Löwdin) atomic orbitals, in second variation, and positive where parallel to the atom's spin.", "The dipolar part is summed over the spin density of the run without spin–orbit coupling. It leaves out each atom's field on itself, taking an atom to be all the points that lie nearest to it. With touching spheres as the atoms, it would be −0.021 meV per magnetic atom, in place of −0.022.", "In its projected form, r²SCAN sees the spin density only along the direction that is being tested, so a tilt of the spins away from that direction has no exchange field. Symmetry lets the spins cant when they lie along some of these directions. The projected form leaves out the energy of that canting, which can exceed the whole anisotropy, and reverse its sign.", "The finest k-mesh has 5,832 points. The directions' energies are summed on it by tetrahedra, which have no smearing but converge more slowly with the k-mesh. The density, the spin and orbital moments and the elements' shares have a Gaussian smearing of 0.1 eV. The PAW data and the cutoff, of 561 eV, are the defaults of the DFT code.", "The remaining notes are on the crystal's structure and ground state.", "Another structure of this formula, a measured one (COD 1524836) in space group P6_3/mmc, lies 17 meV per atom below the crystal."]}, "run_times": {"this_property": ["r²SCAN single point (16 atoms, 216 k-points, spin-polarised): 23 s on 8 vCPUs (Intel Xeon).", "NumPy and SciPy, dipolar sum over the spin density: 4 s on 8 vCPUs (Intel Xeon).", "r²SCAN single point with force-theorem magnetic anisotropy, continued from the converged state, 2 runs (16 atoms, 216 k-points, spin-polarised): 6.4 min (1,728-point k-mesh for the non-self-consistent bands) and 16 min (5,832-point k-mesh for the non-self-consistent bands) on 8 vCPUs (Intel Xeon).", "Together these used 3.0 vCPU-hours."]}}